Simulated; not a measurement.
{"title": "B in place of Ga, by its depth in GaAs(111)A-2×2", "sort": "surface segregation", "process": "epitaxy on GaAs from the vapour, or its doping, pretreatment or contamination", "equation": "B (deep) + Ga (shallow) → B (shallow) + Ga (deep)", "surface": "GaAs(111)A-2×2: one Ga vacancy in each 2×2 unit. It is clean.", "series": [{"series": "surface segregation, as the dopant changes (its sublattice: cation sites; crystal: GaAs; face: (111)A-2×2; cover: none)", "what_changes": "the dopant", "here": "B"}, {"series": "surface segregation, as the face changes (dopant: B; its sublattice: cation sites; crystal: GaAs; cover: none)", "what_changes": "the face", "here": "(111)A-2×2"}], "method": {"slab": "The slab has 10 atomic layers, and was built at the bulk's r²SCAN+rVV10 lattice constants. Its lowest two layers are held, as is the underside's ending of H on three dangling bonds in four. The top's reconstruction and cover were chosen, and weren't tested against others. The dopant was relaxed from the lattice's sites. No other form, such as an interstitial, was searched for. For this record DFT relaxed all but the 33 held atoms of the slab's 126 (Ga₅₆BAs₆₀H₉), in a periodic cell of 13.83 by 13.83 Å at 60° (1.66 nm²) that is 27.5 Å high.", "dft": "Plane-wave PAW DFT in our DFT code, with a cutoff of 510 eV (around which the plane waves fade out), a 2×2 mesh of k-points shifted from Γ by 0.5 and 0.5 of a step, Gaussian smearing of 0.02 eV and a dipole correction. Structures were converged on r²SCAN+rVV10's own forces, to 0.03 eV/Å unless a doubt says otherwise, by our optimiser, in which a learned potential only chooses the next point. Each energy is then a single point with a search for lower electronic states, magnetic ones included. The values in HSE06-D3(BJ), rev-vdW-DF2, RPBE and ωB97M-V are such single points on r²SCAN+rVV10's structures, and not those methods' own minima or saddles. RPBE has no dispersion term, so can put a state that dispersion binds, as it does a large adsorbed molecule, far too high.", "search": "Each slab was relaxed by DFT from the built lattice, with no search for rebuilt forms, so a lower form may exist.", "warnings": "The optimiser's points go through the program's interface for dynamics, which can warn of a trajectory's energy whenever the search jumps to an unrelated structure. A real change of electronic state at a given structure shows against its single point, and is then listed as a doubt."}, "known_errors": ["This sort of step missed our check against measurements. Against 6 measured segregation enthalpies on Si(001) and Ge(001), r²SCAN+rVV10 was off by 0.29 eV on average (53% of their mean size), and too low in 4. On the same structures the error was 0.30 eV (53%) in HSE06-D3(BJ), 0.26 eV (47%) in rev-vdW-DF2, 0.28 eV (51%) in RPBE. Of 9 differences over 0.3 eV between those cases, r²SCAN+rVV10 had the right sign in 8, and was off by 0.39 eV (72%) on average. The references are all one laboratory's, from growth that may not have reached equilibrium, and no compound was checked.", "On our structures, mostly of non-metals, VASP's single points repeated 133 of r²SCAN+rVV10's barriers to 0.008 eV on average (1% of their mean size), and 159 reaction energies to 0.012 eV (1%). A finer k-mesh moved such values by under 0.01 eV on average (under 1%), and by 0.17 eV at most.", "Segregation energies can depend more on the k-mesh than that average, where the dopant gives a carrier. A dopant can also give its carrier to the surface's own states, and its energy then needn't have levelled off by the deep reference's layer.", "Energies are electronic ones, extrapolated to no smearing, with no zero-point, thermal or entropy terms and no spin–orbit coupling. They hold for this slab and coverage, and the slab's size wasn't varied for this case."], "values": [{"quantity": "segregation energy to the top atomic layer", "definition": "The neutral slab's energy with the B atom there, less that with it in the fifth atomic layer, so it's negative where the shallower site is favoured. There is one B atom to 166 Å² of the face, so neither state is the dilute bulk's. Where a layer has several such sites, the lowest counts.", "eV": {"r²SCAN+rVV10": -0.05, "HSE06-D3(BJ)": 0.0, "rev-vdW-DF2": 0.05, "RPBE": -0.01, "ωB97M-V": 0.0}, "agreement": "The slab's 4 methods with dispersion disagree on the sign, and span 0.10 eV."}, {"quantity": "segregation energy to the third atomic layer", "definition": "As for the value before, at this site.", "eV": {"r²SCAN+rVV10": -0.12, "HSE06-D3(BJ)": -0.14, "rev-vdW-DF2": -0.14, "RPBE": -0.17, "ωB97M-V": -0.12}, "agreement": "The slab's 4 methods with dispersion agree on the sign, and span 0.02 eV, or 17% of r²SCAN+rVV10's value. RPBE, without dispersion, has the same sign as r²SCAN+rVV10."}], "states": {"about": "All of these are r²SCAN+rVV10's, unless a key names another method. An atom's number is its place in the cell, and a bonded neighbour is any atom within about 1.3 times the sum of the covalent radii, which at a saddle can be a mere contact. A slab's gap and edges are those of the whole thin slab at its k-points, surface states and underside included, so they aren't the material's own. Those points omit Γ, so they can overstate even the slab's gap, and serve only to compare states. The dipole is the whole cell's, and is positive where its positive end is on top.", "each": [{"state": "B in the top atomic layer", "formula": "Ga₅₆BAs₆₀H₉", "forms_relaxed_by_dft": 1, "bonded_neighbours_Å": {"B4": "As13 2.03, As17 2.04, As14 2.13"}, "bader_charges_e": {"B4": 0.09}, "gap_eV": {"r²SCAN+rVV10": 1.21, "HSE06-D3(BJ)": 1.58}, "band_edges_from_the_vacuum_eV": {"r²SCAN+rVV10": {"highest_filled": -4.62, "lowest_empty": -3.41}, "HSE06-D3(BJ)": {"highest_filled": -4.74, "lowest_empty": -3.16}}, "dipole_e_Å": -0.01, "positions_Å": "B4 9.33 3.99 20.58; As13 10.08 2.10 20.63; As14 7.20 4.00 20.55; As17 10.08 5.89 20.63"}, {"state": "B in the third atomic layer", "formula": "Ga₅₆BAs₆₀H₉", "forms_relaxed_by_dft": 2, "bonded_neighbours_Å": {"B26": "As14 2.13, As38 2.15, As37 2.15, As40 2.15"}, "bader_charges_e": {"B26": 0.24}, "gap_eV": {"r²SCAN+rVV10": 1.29, "HSE06-D3(BJ)": 1.66}, "band_edges_from_the_vacuum_eV": {"r²SCAN+rVV10": {"highest_filled": -4.55, "lowest_empty": -3.26}, "HSE06-D3(BJ)": {"highest_filled": -4.68, "lowest_empty": -3.02}}, "dipole_e_Å": 0.05, "positions_Å": "As14 6.91 4.00 20.11; B26 6.92 3.99 17.98; As37 7.94 2.22 17.32; As38 4.87 3.99 17.32; As40 7.94 5.77 17.32"}, {"state": "B in the fifth atomic layer", "formula": "Ga₅₆BAs₆₀H₉", "forms_relaxed_by_dft": 2, "bonded_neighbours_Å": {"B49": "As37 2.15, As59 2.16, As60 2.17, As63 2.17"}, "bader_charges_e": {"B49": 0.25}, "gap_eV": {"r²SCAN+rVV10": 1.34, "HSE06-D3(BJ)": 1.71}, "band_edges_from_the_vacuum_eV": {"r²SCAN+rVV10": {"highest_filled": -4.55, "lowest_empty": -3.2}, "HSE06-D3(BJ)": {"highest_filled": -4.67, "lowest_empty": -2.96}}, "dipole_e_Å": 0.05, "positions_Å": "As37 8.07 2.00 16.98; B49 8.07 2.00 14.83; As59 9.09 0.23 14.17; As60 6.02 2.00 14.10; As63 9.09 3.77 14.10"}]}, "run_times": ["r²SCAN+rVV10 relaxation in our DFT code, with the learned potential PET-MAD choosing the steps, 5 runs (126 atoms): 317 to 593 s each on 16 vCPUs (AMD EPYC, Intel Xeon).", "r²SCAN+rVV10 single point in our DFT code, with a search for lower electronic states, 5 runs (126 atoms): 347 to 613 s each on 16 vCPUs (AMD EPYC, AMD EPYC 9755, Intel Xeon).", "rev-vdW-DF2 single point in our DFT code, with a search for lower electronic states, 3 runs (126 atoms): 315 to 341 s each on 16 vCPUs (AMD EPYC, Intel Xeon).", "RPBE single point in our DFT code, with a search for lower electronic states, 3 runs (126 atoms): 239 to 681 s each on 16 vCPUs (AMD EPYC, Intel Xeon).", "HSE06-D3(BJ) single point in our DFT code, with a search for lower electronic states, 3 runs (126 atoms): 40 to 55 s each on one H100.", "ωB97M-V single point in our DFT code, with a search for lower electronic states (126 atoms): 132 s on one H100.", "ωB97M-V single point in our DFT code, with a search for lower electronic states, 2 runs (126 atoms): 4,447 to 5,029 s each on 32 vCPUs (AMD EPYC, Intel Xeon)."]}